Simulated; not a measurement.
{"formula": "Sb2Te2S", "space_group": "R-3m", "property": "point defect", "of": {"defect": "Ni on Sb's site"}, "method": {"name": "HSE06 supercell at one k-point, with the atoms held where r²SCAN+rVV10 left them after a search in PBEsol, and corrected for its size", "program": "VASP 6.6.1, with our DFT code for the band gap and the permittivities, and pydefect 0.10.1 for the correction", "known_error": "Twelve levels of V to Ni in five semiconductors, none an oxide or halide, lay 0.2 eV too near the valence band on average and up to 0.75."}, "notes": ["Where Ni has a partly filled d or f shell, its levels are less sure, since its structures and spins are r²SCAN's, and a hybrid too can misplace such a shell.", "Only the nearest neighbours are listed, so longer bonds may be left out.", "The remaining notes are on the crystal's structure and ground state.", "Without spin–orbit coupling, a narrow gap in r²SCAN+rVV10 of a compound of Sb, Te, Hg or Tl can be too wide as well as too narrow.", "With spin–orbit coupling a gap in r²SCAN+rVV10 is usually too narrow, so it needn't be nearer the real one than the gap without."], "caution": "Some of these results are doubtful; see the notes after them.", "values": {"host_band_gap_eV": 0.46, "stable_charges": [0, -1], "further_charges_may_be_stable": true, "transition_levels": [{"charges": "0/-1", "above_valence_band_eV": null, "below_conduction_band_eV": null}]}, "structure": {"cell": {"a": 4.156, "c": 30.055}, "sites": [["Sb", "6c", 0, 0, 0.3887], ["Te", "6c", 0, 0, 0.2199], ["S", "3a", 0, 0, 0]], "relaxed_in": "r²SCAN+rVV10", "starting_structure": "a calculated one from the Alexandria database"}, "ground_state": {"method": "r²SCAN+rVV10", "program": "our DFT code", "energy_above_hull_meV_per_atom": 2, "magnetic_order": "none"}, "notes_on_the_results": {"notes": ["Charges from +1 to −3 were calculated, in a supercell of 50 atoms whose images lie 11.0 Å apart. There, at one mean-value k-point, away from Γ, VASP relaxed 26 defect structures with PBEsol, and then, with r²SCAN+rVV10, the best at each charge that the defect held. A relaxation stops, often at its first step in the second functional, once it is predicted to gain under 4 meV more in the first or 8 meV in the second, and that gain is counted. One that runs out of steps may have up to 50 meV left. The size correction (after Kumagai and Oba) uses a static permittivity of 17 to 156 by axis, from our DFT code's perturbation theory with r²SCAN. That functional gives this crystal a direct gap of only 0.30 eV, so the permittivity is a rough one, from a coarse k-mesh that avoids the points of high symmetry.", "VASP then ran HSE06 on five of the defect's structures and on the perfect cell, with the atoms held. Those are the states that were stable in r²SCAN or might become so, and the hybrid hasn't tested any other charge. The valence-band top is the perfect cell's highest level, moved by r²SCAN's step from its k-point to the true top, and the gap of 0.5 eV is HSE06's by our DFT code. Spin–orbit coupling is left out, and may narrow that gap by up to a few tenths of an eV.", "As the Fermi level rises through the gap, the defect's charge goes from 0 to −1. (0/−1) isn't settled: at a charge of 0, a further hole may well be held like the one before it, but this method can't show by how much. It isn't known whether the defect can turn positive.", "Counting from the valence-band top, the study from r²SCAN+rVV10's energies, in the same gap, has (0/−1) not settled.", "At a charge of −1, with two unpaired electrons and 82% of the atoms' spin on one Ni, it has 3 S at 2.42 to 2.99 Å and 3 Te at 2.75 to 2.79 Å, where Sb had 3 S at 2.92 Å and 3 Te at 2.97 Å.", "These further numbers aren't settled. By HSE06's own states, at +1, 0, −1, −2 and −3, (0/−1) lies 0.55 eV inside the valence band."]}, "run_times": {"this_property": ["Our DFT code, r²SCAN single point, 2 runs (5 atoms): 6 s (100 k-points) and 8 s (338 k-points) on 4 vCPUs (AMD EPYC).", "Our DFT code, r²SCAN single point with band energies, 4 runs (5 atoms): from 4 s (121 k-points, bands at 4 k-points) to 7 s (169 k-points, bands at 88 k-points) on 4 vCPUs (AMD EPYC), summing to 23 s.", "Our DFT code, HSE06 single point with band energies (5 atoms, 100 k-points, bands at 4 k-points): 38 s on 16 vCPUs (AMD EPYC).", "Our DFT code, r²SCAN DFPT permittivity and Born charges with their ground state (5 atoms, 64 k-points): 3.6 min on 4 vCPUs (AMD EPYC).", "Our DFT code, r²SCAN DFPT Γ-point phonons with their ground state (5 atoms, 64 k-points): 7.0 min on 4 vCPUs (AMD EPYC).", "pydefect, finite-size charge corrections, 31 runs: 2 to 5 s each on 4 vCPUs, summing to 92 s.", "Its runs, timed or not, include those on the perfect crystal, and the semilocal search for the defect's structures."]}}